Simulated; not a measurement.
{"film": "hydrogenated amorphous silicon carbonitride (SiCN:H) with 21% H", "guest": "Y", "method": "Plane-wave PAW DFT in our DFT code, at Γ, in fixed periodic cells with one added atom of the guest. Many starts were proposed by a learned potential, and r²SCAN found every structure here, with a cutoff of 330 eV, coarse grids and a held total spin. Energies are single points at those structures, with a free spin and the program's search for lower electronic states, in r²SCAN, r²SCAN+rVV10 and PBEsol at 570 eV, and in HSE06 and DD-PBE0 at 510 eV. (The cutoffs are smooth, and the program's warnings quote their upper ends, 10% higher.) Another method may prefer another site, spin or path than r²SCAN's. DD-PBE0 is PBE0 with 1/ε∞ of exact exchange, here 0.23. A full shell with a wide gap was tested for a magnetic state only in r²SCAN. There is no spin–orbit coupling, and no thermal or zero-point term. A cell's highest filled and lowest empty Kohn–Sham levels are given where they lie at the guest, shifted for its images, which can put them outside the gap.", "cells": "The film is modelled by 5 periodic cells, with no surface, which were chosen from 12 for a low energy and a wide gap. Each was built from chosen groups, with no dangling bond, by Wooten, Winer and Weaire's bond switching on our own rough springs, at a chosen 2.35 g/cm³, so its chemistry is assumed, and a deposited film has more defects. The learned potential PET-MAD-S 1.6 then relaxed each, with or without a brief anneal, and kept whichever of 60 or more local disturbances lowered it, and r²SCAN+rVV10 relaxed it to zero stress. This record uses 2 of them. Once relaxed, the first has one twofold N.", "check_against_measurements": "We found no measured energy of solution or charge level to check these against. Ten ions' bonds in silica, two silicate glasses and As₂Se₃ were a mean of 3.7% from those in X-ray absorption, and mostly too long, which missed our mark of 3%. The measured ions have compensating charges nearby, which these lack, and six are in a glass of another composition.", "known_errors": "Cells scatter by a median 0.14 eV, and in 10 trials another seed's first search moved the stablest energy by a mean of 0.15 eV (each about 6% of a typical one), and at worst by 0.65 eV. In cells four times as large, 9 energies at charge +1 moved by a mean of 0.02 eV (about 1%), 16 at +2 by 0.10 eV (2%), and 10 at higher charges by 0.25 eV (5%), and at worst by 0.53 eV. About a tenth of charged sites have a potential that is centred away from the guest, and can be further off. VASP's r²SCAN, at the same structures, differed from 21 energies of solution by a mean of 0.04 eV (1.5%). A search twice as hard found a site over 0.1 eV lower for 16 of 81 charges, and ended that much higher for 3. Real films have rarer and deeper sites, and other defects, than a few small cells do, and their density may differ.", "film_alone": {"atoms_in_a_cell": {"Si": 46, "N": 32, "C": 26, "H": 28}, "density_g_per_cm3": 2.51, "r²SCAN_permittivity_at_Γ_as_a_median_of_three_cells": {"static": 7.48, "optical": 4.29}, "gap_at_Γ_eV": {"r²SCAN": 3.16, "r²SCAN+rVV10": 3.14, "PBEsol": 2.68, "HSE06": 3.91, "DD-PBE0": 4.5}, "flaws_summed_over_these_cells": {"N with 2 bonds": 1, "C with 5 bonds": 1, "Si with 5 bonds": 1, "N with 4 bonds": 1}}, "definitions": "An energy of solution is that of moving one atom from its own crystal (hcp Y, relaxed in each semilocal method on a dense mesh), or from the vacuum, to the lowest site found in a cell. Any electrons go to or from the middle of that method's gap. A real contact sets another Fermi level, and each eV higher adds the charge × 1 eV, so a negative energy needn't mean that the metal dissolves. A charge is the whole cell's, and needn't be the guest's oxidation state. Its images are corrected by Kumagai and Oba's scheme. Charges from 0 to +3 were tried. A learned potential relaxed over 100 starts in a cell, in its voids and its bonds, and at each charge r²SCAN relaxed the lowest few and some others. In cell 1 r²SCAN also started from low sites found there for Mg. The guest replaces no atom, so a slow reaction with the film could end lower. A charge has values only if r²SCAN leaves no loose electron, hole or spin in the film in at least half of the cells, though the film's own bonds may take up or give a pair of electrons. A level under 0 or over the gap lies in a band. Two of the film's atoms count as bonded up to 0.33 Å over their covalent radii's sum, unless both are Si, Ge, B or P and they share two or more N, O or C neighbours. A bond is listed as broken or made only if their distance also changes by over 0.5 Å, and a metal's contacts with metals, Si or Ge aren't listed.", "stablest_charge_at_mid-gap": {"r²SCAN": "0", "r²SCAN+rVV10": "0", "PBEsol": "0", "HSE06": "+1", "DD-PBE0": "+1"}, "its_mean_energy_of_solution_eV": {"from_its_crystal": {"r²SCAN": -2.53, "r²SCAN+rVV10": -2.75, "PBEsol": -2.17}, "from_the_free_atom": {"r²SCAN": -6.64, "r²SCAN+rVV10": -7.08, "PBEsol": -6.78, "HSE06": -6.08, "DD-PBE0": -6.09}}, "references'_moments_μB": {"the_free_atom": 1.0, "an_atom_of_its_crystal": {"r²SCAN": 0.7, "r²SCAN+rVV10": 0.6, "PBEsol": 0.0}}, "mean_charge_levels_over_the_valence_edge_eV": {"r²SCAN": {"+3/+2": 0.54, "+2/+1": 0.68, "+1/0": 1.35}, "r²SCAN+rVV10": {"+3/+2": 0.53, "+2/+1": 0.69, "+1/0": 1.35}, "PBEsol": {"+3/+1": 0.49, "+1/0": 1.27}, "HSE06": {"+3/+1": 1.19, "+1/0": 1.98}, "DD-PBE0": {"+3/+1": 1.48, "+1/0": 2.27}}, "methods_agree_on": {"the_stablest_charge": false, "the_sign_from_its_crystal": true, "the_sign_from_the_free_atom": true}, "by_charge": {"0": {"mean_from_its_crystal_eV": {"r²SCAN": -2.53, "r²SCAN+rVV10": -2.75, "PBEsol": -2.17}, "mean_from_the_free_atom_eV": {"r²SCAN": -6.64, "r²SCAN+rVV10": -7.08, "PBEsol": -6.78, "HSE06": -6.06, "DD-PBE0": -6.07}, "r²SCAN_lowest_sites": {"cell 1": {"film's_bonds_changed": {"broken": {"Si–N": 4, "Si–C": 3}, "made": {"Si–N": 4, "Si–C": 1}}, "neighbours_Å": "H 2.07, N 2.27, C 2.35, N 2.46, N 2.49, H 2.58, Si 3.07, C 3.13", "cell's_moment_μB": 1.0, "guest's_Hirshfeld_moment_μB": 0.12, "highest_filled_level": {"over_the_film's_valence_edge_eV": 0.67, "share_on_the_guest": 0.08}, "lowest_empty_level": {"over_the_film's_valence_edge_eV": 1.62, "share_on_the_guest": 0.11}}, "cell 2": {"from_its_crystal_eV": -2.49, "film's_bonds_changed": {"broken": {"Si–N": 2, "Si–C": 2, "N–H": 1}, "made": {"Si–H": 2, "Si–N": 1}}, "neighbours_Å": "H 2.21, H 2.22, N 2.22, H 2.23, C 2.54, C 2.65, H 2.66, N 3.01", "guest's_Bader_charge_e": 1.94, "cell's_moment_μB": 1.0, "guest's_Hirshfeld_moment_μB": 0.2, "highest_filled_level": {"over_the_film's_valence_edge_eV": 1.69, "share_on_the_guest": 0.13}}}}, "+1": {"mean_from_its_crystal_eV": {"r²SCAN": -2.3, "r²SCAN+rVV10": -2.53, "PBEsol": -2.1}, "mean_from_the_free_atom_eV": {"r²SCAN": -6.41, "r²SCAN+rVV10": -6.86, "PBEsol": -6.71, "HSE06": -6.08, "DD-PBE0": -6.09}, "r²SCAN_lowest_sites": {"cell 1": {"charge_correction_in_that_eV": 0.32, "film's_bonds_changed": {"broken": {"Si–N": 2, "Si–C": 1}, "made": {"Si–C": 1, "Si–N": 2}}, "neighbours_Å": "H 2.08, N 2.24, H 2.31, N 2.32, N 2.42, N 2.76, N 2.93", "cell's_moment_μB": 0, "lowest_empty_level": {"over_the_film's_valence_edge_eV": 2.38, "share_on_the_guest": 0.37}}, "cell 2": {"from_its_crystal_eV": -2.97, "charge_correction_in_that_eV": 0.2, "film's_bonds_changed": {"broken": {"Si–N": 2, "Si–C": 2, "N–H": 1}, "made": {"Si–H": 1, "Si–N": 1}}, "neighbours_Å": "H 2.17, N 2.21, H 2.21, H 2.23, C 2.47, H 2.64, H 2.77, C 2.77, N 2.87", "guest's_Bader_charge_e": 2.03, "cell's_moment_μB": 0}}}}, "doubts": ["Some of these results are doubtful; see the notes after them."], "notes_on_the_results": {"doubts": ["No lower charge than the stablest was tried.", "At charge 0 in cell 1, the guest binds to or undoes a flaw of the cell's own (C with 5 bonds, N with 2 bonds), which may hold some of the charge, and may be rarer in a real film.", "At charge 0 in cell 1, the film ends 2.04 eV lower in r²SCAN once the guest is taken out again, and that gain isn't counted.", "At charge 0 in cell 2, the guest binds to or undoes a flaw of the cell's own (N with 4 bonds), which may hold some of the charge, and may be rarer in a real film.", "At charge +1 in cell 1, the guest binds to or undoes a flaw of the cell's own (C with 5 bonds, N with 2 bonds), which may hold some of the charge, and may be rarer in a real film.", "At charge +1 in cell 1, the film ends 2.37 eV lower in r²SCAN once the guest is taken out again, and that gain isn't counted.", "At charge +1 in cell 2, the guest binds to or undoes a flaw of the cell's own (N with 4 bonds), which may hold some of the charge, and may be rarer in a real film.", "At charge +2 in cell 1, the guest binds to or undoes a flaw of the cell's own (C with 5 bonds), which may hold some of the charge, and may be rarer in a real film.", "At charge +2 in cell 1, the film ends 0.68 eV lower in r²SCAN once the guest is taken out again, and that gain isn't counted.", "At charge +2 in cell 2, in r²SCAN, r²SCAN+rVV10 and PBEsol, a hole lies in the film, or in a new bond between its anions.", "At charge +2 in cell 2, in HSE06 and DD-PBE0, much of the spin lies in the film, away from the guest.", "At charge +2 in cell 2, the guest binds to or undoes a flaw of the cell's own (N with 4 bonds), which may hold some of the charge, and may be rarer in a real film.", "At charge +3 in cell 1, the guest binds to or undoes a flaw of the cell's own (C with 5 bonds), which may hold some of the charge, and may be rarer in a real film.", "At charge +3 in cell 1, the film ends 0.68 eV lower in r²SCAN once the guest is taken out again, and that gain isn't counted."]}, "run_times": ["the guest's starting places, by geometry alone, 2 runs: 22 s each on 4 vCPUs (Intel Xeon).", "relaxations with a learned potential, and not DFT, 16 runs (133 atoms): 7 to 32 s each on one shared H100.", "relaxations at each charge, in r²SCAN at the searches' cutoff, in our DFT code, 2 runs (133 atoms): 123 to 131 s each on one H100.", "relaxations at each charge, in r²SCAN at the searches' cutoff, in our DFT code, 6 runs (133 atoms): 73 to 476 s each on 4 vCPUs (AMD EPYC 9755).", "relaxations of the film with the guest taken out, in r²SCAN at the searches' cutoff, in our DFT code, 5 runs (132 atoms): 75 to 853 s each on 4 vCPUs (AMD EPYC 9755).", "single points in r²SCAN, with the search for lower states, in our DFT code, 5 runs (132 atoms): 80 to 459 s each on 8 vCPUs (AMD EPYC 9755).", "single points in r²SCAN, then r²SCAN+rVV10, then PBEsol, with the search for lower states, in our DFT code, 10 runs (132 to 133 atoms): 62 to 404 s each on 8 vCPUs (AMD EPYC, AMD EPYC 9755).", "single points in HSE06, then DD-PBE0, with the search for lower states, in our DFT code, 2 runs (132 atoms): 12 s each on one H200.", "single points in HSE06, then DD-PBE0, with the search for lower states, in our DFT code, 8 runs (133 atoms): 14 to 40 s each on one H100.", "the free atom in r²SCAN, in our DFT code (1 atoms): 145 s on 8 vCPUs (AMD EPYC).", "the free atom in r²SCAN+rVV10, in our DFT code (1 atoms): 207 s on 8 vCPUs (AMD EPYC).", "the free atom in PBEsol, in our DFT code (1 atoms): 84 s on 8 vCPUs (AMD EPYC).", "the free atom in HSE06, in our DFT code (1 atoms): 171 s on 8 vCPUs (AMD EPYC).", "the free atom in DD-PBE0, in our DFT code (1 atoms): 162 s on 8 vCPUs (Intel Xeon).", "the guest's own crystal, relaxed in r²SCAN, in our DFT code (2 atoms): 64 s on 8 vCPUs (AMD EPYC).", "the guest's own crystal, relaxed in r²SCAN+rVV10, in our DFT code (2 atoms): 63 s on 8 vCPUs (AMD EPYC).", "the guest's own crystal, relaxed in PBEsol, in our DFT code (2 atoms): 26 s on 8 vCPUs (AMD EPYC)."]}